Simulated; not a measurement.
{"property": "core-level binding energies and their shifts (XPS)", "surface": "Ru(0001), with a quarter layer of O in hcp hollows (2×2)", "species": "AlMe2(OiPr) (isopropoxodimethylaluminium), adsorbed whole. Its Al is bonded to 1 O of the surface; its O is bonded to 1 Ru of the surface.", "structure_from": "r²SCAN+rVV10 in our DFT code relaxed it, after a search with a learned potential. It's the lowest structure found in which the adsorbate stays whole, and its reactions, which may lead lower, weren't searched for. In that functional it lies at -2.53 eV from the clean slab and the free adsorbate.", "series": ["Core levels after adsorption of compounds of Al on Ru(0001), with a quarter layer of O in hcp hollows (2×2), changing the ligands", "Core levels after adsorption of AlMe2(OiPr) on metals with adsorbed O, changing the metal, with its usual cover of O", "Core levels after adsorption of AlMe2(OiPr) on the metals, nitrides and oxides that meet in selective deposition, changing the surface", "Core levels after adsorption of AlMe2(OiPr) on Ru(0001), changing how the surface is ended"], "slab": "The slab was cut from the bulk crystal, with 4 atomic layers. The lowest 2 are held at the bulk's places. Here its cell has 64 Ru, 5 O, Al, 5 C and 13 H in all, on 1.01 nm², which makes 0.99 of the added species per nm².", "definition": "A binding energy is the energy that takes one electron out of that atom's core shell, with the other electrons relaxed and the nuclei held, as in the main line of an X-ray photoelectron spectrum (XPS). It counts from the Fermi level. For a shift from a gas, the clean face's work function is added. A shift is this line less the other, so that a positive one is a higher binding energy. Its initial-state part is the change in the depth of the shell's Kohn–Sham level without a hole, and its final-state part is the rest, which is negative where the hole is better screened. Satellites, multiplets and vibrations are left out.", "method": "Plane-wave PAW DFT in VASP 6.6.1, in r²SCAN, RPBE and PBEsol, all on that one structure, with a cutoff of 450 eV, real-space projectors, Gaussian smearing of 0.15 eV, a shifted 3×3 mesh, and the Coulomb kernel cut off across the vacuum. The PAW files are Ru, O, Al_GW, C and H. Each energy is the difference of two self-consistent total energies, with and without the hole (ΔSCF). The hole is spherical and has no spin, and the rest of the core is frozen. The runs have no spin. The electron goes to the Fermi level. Our own classical correction, for a charge and its mirror image with the calculated dipole, takes out the repulsion of the hole's periodic images. Charges are Bader's, from critic2, and count the hole's own. They're only a rough guide to a shift, since a hole makes its atom's basin swell, and the border between two atoms of one element moves easily. So a species' gain of Bader electrons overstates what the hole draws from the slab, most of all where its atom is bonded to the surface. A bond here is a distance within about 0.4 Å of the sum of two covalent radii.", "scale": "The calculation gives only differences, so each functional is made to match one measured line of each element, which no shift depends on: Al 2p3/2 at 72.7 eV from the Fermi level in aluminium (as given by Preobrajenski et al., 2021); O 1s at 539.9 eV in H2O gas (as given by Ozaki et al., 2016); C 1s at 290.84 eV in CH4 gas (as given by Wang and Chong, 2025); Ru 3d5/2 at 280 eV from the Fermi level in ruthenium (as given by the X-Ray Data Booklet).", "known_errors": "Our lab check was on faces of metals, clean and with atoms or small molecules. r²SCAN missed 19 measured shifts of the substrate's own top atoms by 0.07 eV on average, or 20% of their mean size (RPBE by 0.06 eV and PBEsol by 0.06 eV), and by 0.1 at most, and had the right sign in 15 of the 15 of 0.2 eV or more. It missed 34 binding energies by 0.20 eV on average, or 0.05% (RPBE by 0.26 eV and PBEsol by 0.27 eV), and by 0.7 at most. In a change of those from one species or surface to another it missed by 0.29 eV, or 23% of the changes' mean size. That met our own marks. It had no case like this one, with such a species on this sort of substrate, so these values' errors may be larger. The scale of Al is set in a metallic crystal, and carries over to other materials less well. On such scales r²SCAN's binding energies of gases were off from measurements by -0.1 to +0.1 eV for Sn, -1.2 to -0.3 eV for Ti, -1.1 to -0.3 eV for Cr, +0.3 to +0.4 eV for Fe and +0.2 to +0.9 eV for Co (at most 0.3%), and no other element was tested. A distance between such a line and another element's has that error too, and shifts between like compounds should be surer. On the molecules by which we chose the PAW files, r²SCAN's shifts differed on average from those of all-electron PySCF, whose whole core relaxes, by 0.15 eV for Al (6%; 6 molecules; 0.09 eV in the final-state part alone), 0.03 eV for O (2%; 8 molecules; 0.05 eV in the final-state part alone), 0.05 eV for C (1%; 10 molecules; 0.03 eV in the final-state part alone) and 0.34 eV for Ru (5%; 3 molecules; 0.07 eV in the final-state part alone). In tests on Al, Cu or Ru, a line moved by 0.02 eV on average and 0.07 at most with the holes twice as far apart, at the same coverage (6 holes, in PBEsol); by 0.01 eV on average and 0.02 at most with a finer k-mesh (6 holes, in PBEsol); by 0.04 eV on average and 0.14 at most with a cutoff of 600 eV and exact projectors (6 holes, in r²SCAN). At the top of a tall species the holes' distance moved one by 0.11 eV. No thicker slab of a metal was tested. No shift of a surface species from a free molecule was checked against measurements, and such a one also has the error of the face's vacuum level. The lines are for this coverage, and include the field of the species in the other cells. In three PBEsol tests outside metals, a quarter of the coverage moved a line by 0.14 to 0.37 eV, or 14 to 27% of the species' change to the vacuum level. A line also depends on its structure: bonds 0.02 Å shorter moved one molecule's Hf 4f by 0.22 eV.", "substrate": {"about": "Its own lines are of a hole in a supercell of 96 atoms of the bulk crystal, at the slab's calculated lattice. The scales' crystals have lattices of their own, so even a pure metal's line can differ a little from the one that sets its scale.", "binding_energy_eV": {"Ru 3d5/2": {"r²SCAN": 279.99, "RPBE": 280.0, "PBEsol": 279.99}}, "clean_face's_work_function_eV": {"r²SCAN": 5.21, "RPBE": 5.02, "PBEsol": 5.3}, "work_function_with_the_species_in_r²SCAN_eV": 4.94}, "lines": [{"line": "Al 2p3/2", "atom": "Al1", "which_is": "Al in AlMe2(OiPr), bonded to O and 2 C, and to O of the surface", "atoms_like_it_with_itself": 1, "bond_lengths_ang": {"O": [1.86], "C": [1.96, 1.97], "surface O": [1.86]}, "height_over_the_clean_face's_outermost_heavy_atom_ang": 1.7, "binding_energy_eV": {"r²SCAN": 72.59, "RPBE": 72.67, "PBEsol": 72.51}, "shifts": [{"from": "free AlMe2(OiPr)'s Al bonded to O and 2 C", "eV": {"r²SCAN": -1.64, "RPBE": -1.65, "PBEsol": -1.56}, "initial-state_part_in_r²SCAN_eV": 0.35, "final-state_part_in_r²SCAN_eV": -1.99}], "in_r²SCAN": {"bader_charge_without_and_with_the_hole_e": [2.35, 2.56], "species'_gain_of_bader_electrons_with_the_hole": 0.38, "correction_for_the_hole's_images_already_included_eV": -0.1}}, {"line": "O 1s", "atom": "O2", "which_is": "O in AlMe2(OiPr), bonded to C and Al, and to Ru of the surface", "atoms_like_it_with_itself": 1, "bond_lengths_ang": {"C": [1.46], "Al": [1.86], "surface Ru": [2.16]}, "height_over_the_clean_face's_outermost_heavy_atom_ang": 1.0, "binding_energy_eV": {"r²SCAN": 530.72, "RPBE": 530.75, "PBEsol": 530.87}, "shifts": [{"from": "free AlMe2(OiPr)'s O bonded to C and Al", "eV": {"r²SCAN": -0.87, "RPBE": -0.93, "PBEsol": -0.74}, "initial-state_part_in_r²SCAN_eV": 1.8, "final-state_part_in_r²SCAN_eV": -2.67}], "in_r²SCAN": {"bader_charge_without_and_with_the_hole_e": [-1.27, -0.79], "species'_gain_of_bader_electrons_with_the_hole": 0.37, "correction_for_the_hole's_images_already_included_eV": -0.06}}, {"line": "C 1s", "atom": "C3", "which_is": "C in AlMe2(OiPr), bonded to H, O and 2 C", "atoms_like_it_with_itself": 1, "bond_lengths_ang": {"H": [1.1], "O": [1.46], "C": [1.52, 1.52]}, "height_over_the_clean_face's_outermost_heavy_atom_ang": 1.9, "binding_energy_eV": {"r²SCAN": 285.48, "RPBE": 285.49, "PBEsol": 285.48}, "shifts": [{"from": "free AlMe2(OiPr)'s C bonded to H, O and 2 C", "eV": {"r²SCAN": -1.21, "RPBE": -1.28, "PBEsol": -1.15}, "initial-state_part_in_r²SCAN_eV": 0.9, "final-state_part_in_r²SCAN_eV": -2.11}], "in_r²SCAN": {"bader_charge_without_and_with_the_hole_e": [0.42, -0.62], "species'_gain_of_bader_electrons_with_the_hole": 0.36, "correction_for_the_hole's_images_already_included_eV": -0.1}}, {"line": "C 1s", "atom": "C4", "which_is": "C in AlMe2(OiPr), bonded to 3 H and Al", "atoms_like_it_with_itself": 2, "bond_lengths_ang": {"H": [1.09, 1.09, 1.1], "Al": [1.96]}, "height_over_the_clean_face's_outermost_heavy_atom_ang": 2.6, "binding_energy_eV": {"r²SCAN": 282.71, "RPBE": 282.85, "PBEsol": 282.78}, "shifts": [{"from": "free AlMe2(OiPr)'s C bonded to 3 H and Al", "eV": {"r²SCAN": -1.66, "RPBE": -1.7, "PBEsol": -1.6}, "initial-state_part_in_r²SCAN_eV": 0.01, "final-state_part_in_r²SCAN_eV": -1.67}], "in_r²SCAN": {"bader_charge_without_and_with_the_hole_e": [-0.7, -1.36], "species'_gain_of_bader_electrons_with_the_hole": 0.27, "correction_for_the_hole's_images_already_included_eV": -0.21}}, {"line": "C 1s", "atom": "C5", "which_is": "C in AlMe2(OiPr), bonded to 3 H and C", "atoms_like_it_with_itself": 2, "bond_lengths_ang": {"H": [1.09, 1.09, 1.09], "C": [1.52]}, "height_over_the_clean_face's_outermost_heavy_atom_ang": 2.7, "binding_energy_eV": {"r²SCAN": 284.12, "RPBE": 284.21, "PBEsol": 284.1}, "shifts": [{"from": "free AlMe2(OiPr)'s C bonded to 3 H and C", "eV": {"r²SCAN": -0.97, "RPBE": -1.02, "PBEsol": -0.92}, "initial-state_part_in_r²SCAN_eV": 0.65, "final-state_part_in_r²SCAN_eV": -1.62}], "in_r²SCAN": {"bader_charge_without_and_with_the_hole_e": [0.04, -1.08], "species'_gain_of_bader_electrons_with_the_hole": 0.29, "correction_for_the_hole's_images_already_included_eV": -0.22}}, {"line": "Ru 3d5/2", "atom": "Ru6", "which_is": "surface Ru bonded to 9 Ru, and to O of the species", "atoms_like_it_with_itself": 1, "bond_lengths_ang": {"Ru": "2.60 to 2.75", "species O": [2.16]}, "height_over_the_clean_face's_outermost_heavy_atom_ang": -1.1, "binding_energy_eV": {"r²SCAN": 279.75, "RPBE": 279.77, "PBEsol": 279.81}, "shifts": [{"from": "the substrate's own line", "eV": {"r²SCAN": -0.24, "RPBE": -0.22, "PBEsol": -0.19}, "initial-state_part_in_r²SCAN_eV": -0.18, "final-state_part_in_r²SCAN_eV": -0.06}], "in_r²SCAN": {"bader_charge_without_and_with_the_hole_e": [0.2, -0.1], "correction_for_the_hole's_images_already_included_eV": 0.0}}, {"line": "O 1s", "atom": "O7", "which_is": "surface O bonded to 3 Ru, and to Al of the species", "atoms_like_it_with_itself": 1, "bond_lengths_ang": {"Ru": [2.06, 2.06, 2.11], "species Al": [1.86]}, "height_over_the_clean_face's_outermost_heavy_atom_ang": 0.1, "binding_energy_eV": {"r²SCAN": 530.59, "RPBE": 530.65, "PBEsol": 530.88}, "in_r²SCAN": {"bader_charge_without_and_with_the_hole_e": [-1.17, -0.81], "correction_for_the_hole's_images_already_included_eV": -0.01}}], "agreement_of_the_functionals": {"shifts_whose_sign_they_agree_on": 6, "shifts_whose_sign_they_disagree_on": 0, "their_mean_span": "0.11 eV, or 10% of the shifts' mean size"}, "clean_face's_top_atoms'_binding_energies_in_r²SCAN_eV": ["O bonded to 3 Ru, 0.0 Å deep: 530.12", "Ru bonded to O and 9 Ru, 1.1 Å deep: 280.10", "Ru bonded to 9 Ru, 1.2 Å deep: 279.49", "Ru bonded to 12 Ru, 3.2 Å deep: 280.20"], "structure": {"about": "In Å, with z along the outward normal. The atoms with lines are numbered, and the rest of the species and the slab's nearest atoms follow.", "cell_ang": [[10.788, 0.0, 0.0], [-5.394, 9.343, 0.0], [0.0, 0.0, 22.0]], "atoms": ["Al1 0.00 0.00 0.00", "O2 1.43 0.96 -0.71", "C3 2.38 1.61 0.19", "C4 -1.32 1.12 0.92", "C5 1.69 2.67 1.02", "Ru6 1.73 1.08 -2.85", "O7 -0.85 -0.42 -1.61", "C 0.56 -1.74 0.72", "H -0.21 -2.50 0.51", "H 0.68 -1.72 1.81", "H 1.49 -2.11 0.30", "H -2.31 0.66 0.81", "H -1.39 2.13 0.49", "H -1.15 1.23 1.99", "C 3.09 0.58 1.04", "H 3.88 1.08 1.62", "H 3.55 -0.19 0.43", "H 2.40 0.11 1.75", "H 3.11 2.10 -0.47", "H 1.09 3.34 0.40", "H 1.04 2.22 1.78", "H 2.44 3.26 1.55", "Ru 0.51 -1.30 -2.88", "Ru -0.95 1.21 -2.88", "Ru -2.34 -1.27 -2.83", "O 4.48 -0.47 -1.72", "O 1.77 4.23 -1.73", "Ru 1.78 -0.47 -4.93", "Ru 0.41 1.90 -4.93", "Ru 3.13 1.89 -4.91", "Ru 0.33 3.41 -2.85", "Ru 3.21 3.40 -2.84", "Ru 3.05 -1.29 -2.85", "Ru 4.47 1.19 -2.84", "Ru -0.92 -0.46 -4.98", "Ru -0.93 -3.56 -2.93", "Ru -3.62 1.10 -2.93", "Ru 1.77 -3.48 -2.84"]}, "run_times": ["the ground state of a slab in VASP, in PBEsol and then RPBE and then r²SCAN (88 atoms): 2,462 s on 16 vCPUs (AMD EPYC).", "a core hole of a slab in VASP, in PBEsol and then RPBE and then r²SCAN, 7 runs (88 atoms): 1,686 to 2,860 s each on 16 vCPUs (AMD EPYC, Intel Xeon)."]}